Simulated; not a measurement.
{"subject": "Segregation of Al to the coincidence interface of Ir(111) with Ti-terminated TiN(111)", "series": ["Guests at the coincidence interface of Ir(111) with Ti-terminated TiN(111), in which the guest changes", "Al at the interfaces of Ir (fcc), in which the other material or the faces that meet changes"], "method": "Plane-wave PAW r²SCAN, at a cutoff of 570 eV, with no spin–orbit coupling, zero-point energy or entropy. The periodic cell has 187 sites and one guest for every 1.02 nm² of the interface, 10.9 Å from its images. Its size is fixed, and its second interface, whose atoms are held, is 13.4 Å away across the Ir. The learned potential PET-MAD proposed forms at the interface from 27 starts. r²SCAN relaxed 7 of those forms, mostly the likeliest to be lowest. The perfect crystal, in a cell of 108 sites, was searched likewise. The starts had the guest both on sites and in holes, and an atom that it replaces goes to the perfect crystal. A guest beside a vacancy wasn't tried, and a large one may lie lower there. Nor was it tried on the sites of the TiN or inside that, where it may lie lower. Relaxations ran to 0.015 eV/Å, looser than the program's default, on 4 k-points with a Gaussian smearing of 0.25 eV. Each energy is a single point on 25 k-points, at a smearing of 0.15 eV, with a search for lower electronic states, extrapolated to no smearing. In those the program solves a few k-points and interpolates to the rest, which isn't its default, and the search's trials take a coarser mesh. The other cells' meshes are about as dense. The other methods are such single points on r²SCAN's lowest structures, scaled to their own volume of Ir: PBEsol (480 eV, lengths × 0.9959) and RPBE (480 eV, lengths × 1.011). Neighbours are an element's atoms up to 1.25 times as far as its nearest. A segregation energy is a form's energy less that of the guest's lowest form in the perfect crystal, so a negative one means that the interface binds it. Whether the guest would dissolve or precipitate isn't tested.", "known_errors": "In our tests on 6 cases at interfaces, twice the area moved the lowest segregation energy by 0.04 eV on average (8% of the mean size, and at most 0.11 eV), and the change in the work of separation by 0.07 eV on average (8% of the mean size, and at most 0.18 eV). Harder searches on other potentials found a form over 0.05 eV lower, in the bulk or at the interface, in none of 20 random cases, and on the faces in 4 of 20. None of those tests had a compound wire or SiO2. ", "lab_check": "Too few measurements could be compared to pass or fail our segregation energies at interfaces. Against the only one, a loosely measured enthalpy at Al's interface with Al₂O₃, r²SCAN bound the guest too weakly, by 57% of the measured size.", "clean_interface": {"method": "r²SCAN", "surface_cells_of_wire_and_partner": [16, 13], "angle_between_their_shortest_lattice_vectors_deg": 13.9, "wire_strain_percent": 0, "partner_principal_strains_percent": [0.8, 0.8], "wire_thickness_A": 13.4, "partner_thickness_A": 9.4, "wire_atoms_in_a_full_layer": 16, "wire_atoms_added_at_the_interface": 0, "wires_outer_layers": [{"atoms": 16, "spacing_from_the_partners_first_layer_A": 2.2}], "pairs_across_the_interface": {"Ir-N": {"shortest_A": 3.36}, "Ir-Ti": {"shortest_A": 2.41, "within_3.61_A": {"pairs_per_nm2": 46.9, "mean_A": 2.88}}}, "work_of_separation_J_m2": 5.85, "work_of_parting_one_layer_within_the_wire_J_m2": 3.65, "found_by": "learned potentials' searches over translations and the number of the wire's atoms, with the lowest forms relaxed in r²SCAN. The orientation and termination were chosen, and the interface was kept sharp."}, "in_the_perfect_crystal": [{"form": "in place of Ir", "r²SCAN": {"site_without_the_guest": {"neighbours": "12 Ir at a mean 2.72 Å", "Voronoi_volume_A3": 14.2}, "guest_to_neighbours_A": {"Ir": [2.71, 2.71, 2.71, 2.71, 2.71, 2.71, 2.71, 2.71, 2.71, 2.71, 2.71, 2.71]}, "guest_Voronoi_volume_A3": 14.1, "largest_move_of_the_host_A": 0.01, "guest_Bader_charge_e": 2.32, "guest_Hirshfeld_moment_muB": 0.0}, "PBEsol": {"guest_Hirshfeld_moment_muB": 0.0}, "RPBE": {"guest_Hirshfeld_moment_muB": 0.0}}], "at_the_interface": [{"form": "in place of Ir, 3.4 Å from the plane", "such_places_per_nm2": 2.93, "r²SCAN": {"site_without_the_guest": {"neighbours": "12 Ir at a mean 2.73 Å", "Voronoi_volume_A3": 14.3}, "guest_to_neighbours_A": {"Ir": [2.69, 2.7, 2.7, 2.7, 2.71, 2.72, 2.73, 2.74, 2.75, 2.75, 2.77, 2.78]}, "guest_Voronoi_volume_A3": 14.4, "largest_move_of_the_host_A": 0.03, "guest_Bader_charge_e": 2.27, "guest_Hirshfeld_moment_muB": 0.0, "segregation_energy_eV": -0.04}, "PBEsol": {"guest_Hirshfeld_moment_muB": 0.0}, "RPBE": {"guest_Hirshfeld_moment_muB": 0.0}}, {"form": "in place of Ir, 3.4 Å from the plane", "such_places_per_nm2": 2.93, "r²SCAN": {"site_without_the_guest": {"neighbours": "12 Ir at a mean 2.73 Å", "Voronoi_volume_A3": 14.4}, "guest_to_neighbours_A": {"Ir": [2.68, 2.7, 2.7, 2.71, 2.72, 2.74, 2.74, 2.75, 2.77, 2.78, 2.78, 2.78]}, "guest_Voronoi_volume_A3": 14.5, "largest_move_of_the_host_A": 0.04, "guest_Bader_charge_e": 2.26, "guest_Hirshfeld_moment_muB": 0.0, "segregation_energy_eV": 0.01}}, {"form": "in place of Ir, 3.4 Å from the plane", "such_places_per_nm2": 2.93, "r²SCAN": {"site_without_the_guest": {"neighbours": "12 Ir at a mean 2.72 Å", "Voronoi_volume_A3": 14.3}, "guest_to_neighbours_A": {"Ir": [2.62, 2.66, 2.67, 2.7, 2.71, 2.73, 2.74, 2.75, 2.75, 2.76, 2.78, 2.83]}, "guest_Voronoi_volume_A3": 14.3, "largest_move_of_the_host_A": 0.07, "guest_Bader_charge_e": 2.28, "guest_Hirshfeld_moment_muB": 0.0, "segregation_energy_eV": 0.03}}, {"form": "in place of Ir, 3.4 Å from the plane", "such_places_per_nm2": 2.93, "r²SCAN": {"site_without_the_guest": {"neighbours": "12 Ir at a mean 2.74 Å", "Voronoi_volume_A3": 14.5}, "guest_to_neighbours_A": {"Ir": [2.69, 2.71, 2.71, 2.72, 2.73, 2.74, 2.75, 2.76, 2.77, 2.77, 2.78, 2.8]}, "guest_Voronoi_volume_A3": 14.6, "largest_move_of_the_host_A": 0.06, "guest_Bader_charge_e": 2.25, "guest_Hirshfeld_moment_muB": 0.0, "segregation_energy_eV": 0.04}}, {"form": "in place of Ir, 3.4 Å from the plane", "such_places_per_nm2": 2.93, "r²SCAN": {"site_without_the_guest": {"neighbours": "12 Ir at a mean 2.72 Å", "Voronoi_volume_A3": 14.3}, "guest_to_neighbours_A": {"Ir": [2.68, 2.68, 2.71, 2.71, 2.71, 2.71, 2.72, 2.73, 2.74, 2.75, 2.75, 2.77]}, "guest_Voronoi_volume_A3": 14.2, "largest_move_of_the_host_A": 0.03, "guest_Bader_charge_e": 2.28, "guest_Hirshfeld_moment_muB": 0.0, "segregation_energy_eV": 0.07}}, {"form": "in place of Ir, 3.4 Å from the plane (the tightest site)", "such_places_per_nm2": 0.98, "r²SCAN": {"site_without_the_guest": {"neighbours": "12 Ir at a mean 2.71 Å", "Voronoi_volume_A3": 14.0}, "guest_to_neighbours_A": {"Ir": [2.64, 2.65, 2.65, 2.67, 2.67, 2.68, 2.73, 2.73, 2.74, 2.76, 2.76, 2.76]}, "guest_Voronoi_volume_A3": 14.0, "largest_move_of_the_host_A": 0.05, "guest_Bader_charge_e": 2.3, "guest_Hirshfeld_moment_muB": 0.0, "segregation_energy_eV": 0.07}}, {"form": "in place of Ir, 1.1 Å from the plane (the roomiest site)", "such_places_per_nm2": 2.93, "r²SCAN": {"site_without_the_guest": {"neighbours": "2 Ti at a mean 2.67 Å, 9 Ir at a mean 2.74 Å and 3 N at a mean 3.92 Å", "Voronoi_volume_A3": 14.8}, "guest_to_neighbours_A": {"Ir": [2.58, 2.59, 2.64, 2.65, 2.68, 2.74, 2.76, 2.79, 2.82], "Ti": [2.77, 3.0, 3.42]}, "guest_Voronoi_volume_A3": 14.8, "largest_move_of_the_host_A": 0.05, "guest_Bader_charge_e": 1.92, "guest_Hirshfeld_moment_muB": 0.0, "segregation_energy_eV": 0.77}}], "lowest_form": {"segregation_energy_eV": {"r²SCAN": -0.04, "PBEsol": -0.05, "RPBE": -0.05}, "agreement": "In r²SCAN, PBEsol and RPBE the value is within 0.05 eV of zero."}, "cohesion": {"method": "The cell is parted between its two materials by 13 Å of vacuum, with a dipole correction, and relaxed. The change in the work of separation is the guest's energy on the faces less that in its lowest form at the interface (Rice and Wang's measure), so a positive one strengthens it and a negative one embrittles it. This is ideal brittle parting, with no plasticity, and it matters only as far as the guest gathers there. r²SCAN relaxed 5 of the potential's forms on the faces. The two materials stay joined at the cell's second interface.", "lab_check": "This sort missed its lab check, of the sign of a guest's effect on adhesion. With the guest in the lowest form that counted on either face, r²SCAN (in some cases r²SCAN+rVV10) had the right sign in 12 of 13 cases where it lowers a measured adhesion, and in 6 of 11 where it raises one (3 of 11 before we found values on oxides' faces unsound, and stopped counting them). With the guest kept on the wire's face those were 9 of 13 and 9 of 11. Most of the measurements are loose, and a bare face can be far more reactive than a real one.", "doubts": ["Some of these results are doubtful; see the notes after them."], "with_the_guest_on_the_face_of_the_wire": {"form": "in place of Ir, in the outermost plane of the face of Ir", "r²SCAN": {"site_without_the_guest": {"neighbours": "9 Ir at a mean 2.71 Å"}, "guest_to_neighbours_A": {"Ir": [2.74, 2.74, 2.74, 2.75, 2.75, 2.75, 2.75, 2.75, 2.75]}, "largest_move_of_the_host_A": 0.03, "guest_Bader_charge_e": 1.97, "guest_Hirshfeld_moment_muB": 0.0, "change_in_work_function_eV": -0.07, "segregation_energy_eV": -0.54}, "PBEsol": {"guest_Hirshfeld_moment_muB": 0.0}, "RPBE": {"guest_Hirshfeld_moment_muB": 0.0}, "change_in_work_of_separation_eV_per_guest": {"r²SCAN": -0.5, "PBEsol": -0.56, "RPBE": -0.4}}, "with_the_guest_on_the_face_of_the_other_material": {"form": "added, 2.0 Å beyond the outermost plane of the face of TiN", "r²SCAN": {"guest_to_neighbours_A": {"Ti": [2.69, 2.69, 2.69], "N": [3.62, 3.62, 3.62]}, "largest_move_of_the_host_A": 0.03, "guest_Bader_charge_e": -0.63, "guest_Hirshfeld_moment_muB": 0.17, "change_in_work_function_eV": -0.11}, "PBEsol": {"guest_Hirshfeld_moment_muB": 0.05}, "RPBE": {"guest_Hirshfeld_moment_muB": 0.1}}, "notes_on_the_results": {"doubts": ["In r²SCAN, PBEsol and RPBE, on the faces, the cell without the guest is magnetic, and the guest can change its moments.", "The clean Ir parts more easily within itself, so this isn't where the joint would break, and its own atoms may also gain by staying on the other face."]}}, "structure": {"about": "The lowest form at the interface, relaxed in r²SCAN, in Å, from the guest outwards. The interface is normal to z.", "cell": [[10.875, 0.0, 0.0], [-5.437, 9.418, 0.0], [5.437, -3.139, 22.777]], "atoms": "Al 0.00 0.00 0.00; Ir 2.69 0.00 -0.04; Ir -1.31 -0.79 2.22; Ir 1.31 2.36 -0.05; Ir -1.35 -2.34 -0.08; Ir -1.39 2.33 -0.05; Ir 1.32 0.77 -2.25; Ir -2.73 -0.01 -0.04; Ir 1.38 -2.37 -0.08; Ir -0.01 -1.56 -2.26; Ir -1.38 0.77 -2.26; Ir -0.02 1.57 2.28; Ir 1.40 -0.83 2.26; Ir 0.04 -3.16 2.09; Ir 2.66 1.63 2.22; Ir -0.04 3.12 -2.26; Ir 2.70 -1.57 -2.27; Ir -2.78 1.52 2.22; Ir -2.74 -1.57 -2.26; Ti 0.34 -0.10 4.41; Ir -2.70 -3.06 2.22; Ir 4.00 2.36 -0.07; Ir -0.04 4.68 -0.03; Ir -1.44 3.87 2.23; Ir 4.04 0.78 -2.27; Ir 2.67 3.14 -2.27; Ir 4.06 -2.38 -0.04; Ir -4.09 -2.34 -0.03; Ir -4.12 2.31 -0.07; Ir 4.06 -0.83 2.27; Ir -2.75 3.11 -2.27; Ir 1.34 -3.93 -2.28; Ir -1.39 -3.92 -2.28; Ir 1.33 -0.79 -4.48; Ir -0.03 1.56 -4.48; Ir -1.38 -0.78 -4.48; Ir -4.11 0.77 -2.27; Ir 1.32 3.98 2.25; Ir 2.73 -3.22 2.21; Ir -4.13 -0.77 2.29; Ti -1.65 2.07 4.42; Ti -2.58 -0.86 4.40; Ti 1.23 2.71 4.42; Ti -0.57 -3.00 4.42; Ir 5.39 -0.01 -0.03; Ir -2.75 4.66 -0.07; Ir 2.68 1.56 -4.49; Ir -0.02 -3.15 -4.48; Ir -2.76 1.56 -4.50; Ti 2.46 -2.24 4.42; Ti 3.34 0.54 4.40; N -0.88 -1.33 5.58; N -0.02 1.56 5.62; N 2.05 -0.58 5.60; Ir -4.17 3.88 2.09; Ir 5.41 -1.57 -2.26; Ir 4.05 -3.94 -2.26; Ir 4.04 -0.80 -4.49; Ir -1.37 3.90 -4.48; Ir 1.33 3.91 -4.48; Ir -2.74 -3.13 -4.48; Ir 2.71 -3.16 -4.48; Ir -4.11 -0.79 -4.49; Ir -5.55 1.57 2.21; N -2.91 0.83 5.59; Ti -4.56 1.30 4.41; N 1.19 -3.48 5.53; Ir 5.44 -3.13 2.26; N 2.90 2.25 5.59; Ir -5.48 3.12 -2.27; Ir 0.00 -0.01 -6.71; Ti -1.27 0.34 6.78; Ti 4.19 3.35 4.41; Ti 1.76 -5.12 4.42; Ti 0.80 -1.81 6.76; N -2.09 3.74 5.59; Ti 1.65 1.08 6.78; Ti 5.41 -1.58 4.43; Ir -1.37 -2.33 -6.68; N -1.71 -4.30 5.53; Ir -4.10 3.90 -4.47; Ir -5.47 4.71 -0.11; Ir 1.38 -2.39 -6.68; Ir 2.70 -0.02 -6.71; Ir 1.32 2.37 -6.72; Ir -1.40 2.32 -6.72; Ir -5.49 1.55 -4.48; Ir -2.76 -0.01 -6.71; N 4.14 -2.77 5.57; N 5.03 0.11 5.57; Ti -0.45 3.25 6.79; Ti -2.13 -2.56 6.78; Ir 5.42 -3.15 -4.49; Ti 4.61 -4.45 4.41; Ti 3.74 -1.08 6.79; Ti -3.36 2.53 6.77; N -4.99 3.02 5.53; N 0.40 -0.13 8.03; Ir 6.76 -3.92 -2.27; Ir -4.14 2.31 -6.67; Ir -6.84 3.99 2.09; Ir 4.07 -2.38 -6.70; Ir -4.10 -2.34 -6.70; Ir -0.02 4.71 -6.71; Ti -0.02 -4.72 6.73; Ti 2.90 -3.98 6.77; Ti 4.59 1.79 6.77; N -2.53 -0.87 8.02; N -1.70 2.03 8.03; N -0.44 -3.04 7.99; N 1.23 2.76 8.03; Ir -2.72 4.66 -6.67; Ir -5.49 -0.02 -6.70; N 2.48 -2.29 8.01; N 3.33 0.60 8.02; Ir -6.84 3.92 -4.47; Ir 0.07 -1.59 -8.96; Ir -1.35 0.76 -9.02; Ir 1.33 0.81 -9.02; N 7.08 -2.10 5.57; N -4.61 1.31 8.01; Ir 8.10 -4.68 -0.07; Ti -0.85 -1.35 9.26; Ti -0.03 1.56 9.30; Ti 7.47 -3.82 4.41; Ir -2.69 -1.54 -8.98; Ti 2.08 -0.60 9.25; Ir 2.72 -1.65 -8.98; Ti 5.82 -3.28 6.79; Ti 6.68 -0.38 6.79; Ir -0.05 3.11 -9.02; N 4.16 3.49 8.00; N 1.65 -5.20 8.00; Ti -2.95 0.81 9.25; N 6.23 -5.00 5.60; Ir -5.46 4.71 -6.63; N 5.41 -1.58 8.01; Ir -6.87 2.34 -6.67; Ir -2.79 3.05 -8.96; Ir -4.18 0.79 -8.98; Ti 1.22 -3.51 9.25; Ti 2.91 2.29 9.26; N 4.56 -4.48 8.02; Ti 4.15 -2.78 9.24; Ti 5.01 0.11 9.24; N -1.24 0.31 10.50; Ir -1.37 5.42 -8.98; N 0.83 -1.84 10.44; Ir -5.46 -1.58 -9.01; N 1.66 1.13 10.50; Ir -5.53 3.16 -8.84; N -2.10 -2.58 10.43; Ti -5.04 3.01 9.25; N -0.50 3.23 10.50; Ir -4.09 5.41 -8.84; N 3.75 -1.07 10.46; N -3.39 2.51 10.44; Ti -0.93 -1.33 -11.16; Ti -0.02 1.56 -11.18; Ir -6.88 0.79 -8.98; Ti 2.05 -0.57 -11.15; Ti 3.31 -5.69 9.26; N -0.03 -4.72 10.40; N 2.86 -4.00 10.43; N 4.60 1.83 10.43; Ti -2.90 0.83 -11.15; Ir -8.19 4.75 -6.68; N 7.50 -3.77 8.01; Ti 7.92 -5.46 6.77; Ti 7.08 -2.08 9.24; Ti -2.08 3.79 -11.16; Ti -3.84 -2.09 -11.16; Ti 0.78 4.42 -11.15; Ti 6.23 -4.96 9.25; Ti 4.16 -2.73 -11.16; N 5.80 -3.28 10.46; N 6.69 -0.40 10.46; Ir -6.76 5.53 -8.84; Ti -4.91 2.96 -11.16; Ir -8.22 3.21 -8.96; Ti -5.83 0.08 -11.16; Ti -4.23 6.04 -11.16; Ti 9.17 -4.25 9.25; Ti -7.94 2.22 -11.16; N 7.92 -5.42 10.44; Ir -9.49 5.54 -8.98; Ti -7.24 5.09 -11.16"}, "run_times": ["relaxations with the learned potential PET-MAD, which propose the guest's sites, 3 runs (108 to 187 atoms): 101 to 225 s each on 16 vCPUs (AMD EPYC, Intel Xeon).", "r²SCAN relaxation, 3 runs (108 to 109 atoms): 135 to 451 s each on 8 vCPUs (AMD EPYC).", "r²SCAN single point, with a search for lower electronic states, in the DFT code, 8 runs (108 to 187 atoms): 302 to 2,404 s each on 16 vCPUs (AMD EPYC).", "PBEsol stresses of the perfect crystal, for its lattice, in the DFT code (1 atoms): 5 s on 16 vCPUs (AMD EPYC).", "PBEsol single point, with a search for lower electronic states, in the DFT code (108 atoms): 104 s on 16 vCPUs (AMD EPYC).", "PBEsol single point, with a search for lower electronic states, in the DFT code, 6 runs (108 to 187 atoms): 21 to 77 s each on one H200.", "RPBE stresses of the perfect crystal, for its lattice, in the DFT code (1 atoms): 5 s on 16 vCPUs (AMD EPYC).", "RPBE single point, with a search for lower electronic states, in the DFT code (108 atoms): 145 s on 16 vCPUs (Intel Xeon).", "RPBE single point, with a search for lower electronic states, in the DFT code, 6 runs (108 to 187 atoms): 22 to 76 s each on one H200.", "r²SCAN relaxation, 5 runs (187 atoms): 16 to 57 s each on one H200.", "r²SCAN relaxation, 8 runs (187 atoms): 260 to 502 s each on 16 vCPUs (AMD EPYC, Intel Xeon).", "r²SCAN single point, with a search for lower electronic states, in the DFT code, 4 runs (187 atoms): 122 to 138 s each on one H200.", "r²SCAN single point, with a search for lower electronic states, in the DFT code, in which at least one calculation stopped for want of memory (187 atoms): 1,935 s on 16 vCPUs (Intel Xeon).", "r²SCAN relaxation, 3 runs (188 atoms): 982 to 2,666 s each on 32 vCPUs (AMD EPYC, Intel Xeon).", "r²SCAN single point, with a search for lower electronic states, in the DFT code (187 atoms): 178 s on one H100.", "r²SCAN single point, with a search for lower electronic states, in the DFT code (188 atoms): 7,616 s on 60 vCPUs (Intel Xeon).", "PBEsol single point, with a search for lower electronic states, in the DFT code (188 atoms): 121 s on one H100.", "RPBE single point, with a search for lower electronic states, in the DFT code (188 atoms): 146 s on one H100."]}